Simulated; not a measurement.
{"film": "amorphous In–Ge oxide (In:Ge = 5:1)", "defect": "an oxygen vacancy", "series": "Oxygen vacancies in amorphous In–Ge oxide (In:Ge = 5:1), from site to site", "method": "Plane-wave PAW DFT in our DFT code, at the one k-point (¼, ¼, ¼) and at the film's own fixed lattice. r²SCAN found the structures, with the middle of a smooth cutoff at 330 eV in the searches and then at 540 eV. HSE06, DD-PBE0 and HISS are single points at those structures, at 510 eV. DD-PBE0 has 1/ε∞ = 0.26 of exact exchange, by the film's calculated ε∞, and HISS is a double range-separated hybrid. An even number of electrons was relaxed without spin, and then tested for a lower magnetic state in r²SCAN, but in the hybrids only at saddles with a narrow gap. \"HSE06, relaxed\" is no single point, but has each structure converged again in HSE06. At each charge DFT relaxed starting structures about the site, and for a full shell that stayed there a learned potential proposed more. The lowest form at the site was taken, which needn't be the lowest in the cell. Where hops were searched, it then settled, step by step, into any lower minimum that it reaches with its electrons kept, either over less than 0.2 eV or, if that minimum is no hop away, by a way no higher than its lowest hop. Values are for the settled form unless they say otherwise. A vacancy lies at that O site of the perfect film which is left over when all O are matched to those by the least movement, so it can move while trapped electrons stay on some of the same metals. An ionised one often settles at another site, and its main level then includes that move. Annealing, which wasn't done, would let an ionised one find lower sites and the glass close up further about it, and so raise its levels. Where no other start held two electrons, some moved metals or an O by 1 to 3 Å to make room for them, and how fast such a form arises is unknown. A formation energy has the Fermi level at the conduction edge, counts O from ½O₂ and H from ½H₂ at rest, and has Kumagai and Oba's correction for a charge's images. A level (q/q′) is the Fermi level at which those charges tie. Levels are counted from the same method's conduction edge in the perfect cell, with its atoms at rest, so a negative one is in the gap and a positive one in the band. That edge is at Γ, from a 2×2×2 mesh. Electrons that spread over more than a quarter of the atoms are the band's, and give no value. Atoms' shares and charges, lengths and harmonic wavenumbers are r²SCAN's. A free energy adds the ideal gas and three modes for each atom that comes or goes, and no other change in the film's vibrations or edges. To see whether the glass itself had relaxed, each full shell's form was undone, with any missing O put back in the best of up to 25 holes. A form one hop away wasn't, and may include such a gain. It's the end of one of the lowest few hops, and others may end lower. A metal counts as bonded to O and to H within 2.65 and 2.45 Å for In and 2.35 and 2.1 Å for Ge. A bond to O is broken or made if it passes that by 0.15 Å on both sides. Coordinates are in Å from the O, the vacant site, the H or the middle of two H.", "film's_making": "The film is modelled by 6 cubic and periodic cells of 155 atoms, with no surface and no hydrogen of their own. They're fully oxidised (In at +3, Ge at +4), so no cation dopes them, and they have no carriers. A learned potential cooled each from a melt, at 30 K/ps from 1,900 to 700 K, at no pressure. Its cations began mixed at random, and cells so small can't show whether they would separate. 1 more of this film's cells was dropped for beginning to crystallise. r²SCAN relaxed the cells to zero pressure, though a cube keeps a shear stress, mostly of 1 to 2 GPa, and aged them: it put a vacancy (neutral, and +2) or a proton at each O, or a hydride beside each metal atom, relaxed, undid that and relaxed again, and kept forms that were over 0.04 eV lower with no O–O or metal–metal bond. A wider search can still find lower ones. A sputtered or ALD film isn't made so, and its structure may differ.", "known_errors": "A random sample of defects was repeated, across some tens of amorphous oxides of In or Sn with various other cations. At the same structures, 34 r²SCAN levels differed in VASP by 0.03 eV, and 70 formation energies by 0.05 (root mean squares; 2 and 4% of the gap). From each method's conduction edge, 136 levels lay on average 0.53 eV higher in r²SCAN than in the RPA with G₀W₀'s edge, and 0.38 higher in HSE06 (20 and 14% of G₀W₀'s gap). DD-PBE0's and HISS's differed from the RPA's by 2 and 4% of it (root mean squares), though their gaps are 19 and 23% wider. None of those was a one-electron level, or that of a hydroxyl's own search. The following tests are of the same methods in amorphous In–Ga–Zn oxides, and not in this film. At 34 sites r²SCAN's search was repeated with twice the effort and another seed. Of their 60 forms, 49 kept their energy within 0.05 eV. Seven came out lower, by up to 0.4 eV (about 30% of r²SCAN's gap), and four higher, by up to 0.75. Forms in five compositions were relaxed again in cells eight times as large, in r²SCAN at the lower cutoff and with no new search. Some bare vacancies then gave their electrons to the band, and fell by 0.4 to 1.5 eV (30% of r²SCAN's gap or more), so the small cell can hold forms that a film wouldn't. They were all three neutral ones whose filled level lay within 0.3 eV of the conduction edge, three of 13 from there to 0.7, and seven of nine at +1 within 0.6, but none of 13 deeper forms. With electrons kept at the defect, 39 levels moved by 0.05 eV (root mean square; 4% of that gap), and 81 formation energies by 0.06, but 20 others, in which more than five atoms move over 0.5 Å, by 0.18 (15%). Where the ionised vacancy barely stays at its site, how far it settles depends on the search. ", "lab_check": "Nothing that this method gives for defects in this film has been checked against measurements. Against six measured amorphous oxides with Sn or Mg, HSE06's gaps were on average 31% too narrow, and HISS's and DD-PBE0's 12 and 15% off (root mean squares). What follows is of the same method in oxides of In, Ga and Zn alone. We found no measured thermodynamic level or formation energy of this defect in an amorphous film, so those and their trends with composition are unchecked. In crystalline ZnO, each method makes the vacancy deep, with no stable +1 charge, as is observed. Its filled level's depth there was 32% (1.0 eV) less than its absorption peak's energy in HSE06, which misses our bar of 0.8 eV, and 9 to 11% less in DD-PBE0 and HISS. With no bar set, 53 neutral vacancies' filled levels in amorphous InGaZnO₄ were compared with the mean optical depths of states in two sorts of transistor, which were put down to vacancies only by comparison with DFT. On average HSE06's were 17 and 31% too shallow, DD-PBE0's 36 and 13% too deep, and HISS's within 15%. HSE06's gap of amorphous InGaZnO₄ is 21% under measured ones, and DD-PBE0's and HISS's are 8 to 9% over.", "cell": {"atoms": "In50 Ge10 O95", "side_Å": 12.81, "film's_density_g/cm³": 6.45}, "site": "cell 3, site 142 (In3), an O that was chosen at random, apart from its cell's others", "that_O_in_the_perfect_film": {"its_metals_(and_how_many_O_each_has)": "In at 2.05 Å (5 O), In at 2.10 Å (6 O), In at 2.14 Å (5 O)", "Bader_charge_e": -1.27, "electron's_potential_energy_over_the_mean_at_O_eV": 0.53, "atoms_within_3.5_Å_xyz": "O 0.00 0.00 0.00; In 0.43 1.93 -0.54; In -0.28 -1.84 -0.97; In 1.73 -0.63 1.09; O 2.42 1.37 0.64; O 2.06 -1.98 -0.53; O -0.20 -2.87 0.99; O 0.49 -0.85 2.90; O -1.12 2.30 -1.98; O -2.36 -1.97 -1.21; O 0.44 3.13 1.19; O 0.44 -1.62 -2.94"}, "cell's_gap_eV": {"r²SCAN": 1.35, "HSE06": 2.29, "DD-PBE0": 3.08, "HISS": 3.17, "HSE06, relaxed": 2.35}, "calculated_static_permittivity_in_the_correction": 15.0, "charges": [{"charge": "+2", "starting_structures": "26, of which 4 went to another place or bonding", "has_settled_at_another_O_site": {"its_metals_(and_how_many_O_each_has)": "In at 2.13 Å (5 O), In at 2.14 Å (5 O), In at 2.22 Å (6 O), In at 2.40 Å (6 O)", "Bader_charge_e": -1.29, "electron's_potential_energy_over_the_mean_at_O_eV": 0.81}, "from_the_chosen_site_Å": 4.23, "film's_change": {"furthest_move": "O by 3.10 Å", "move_over_0.5_Å": "2 O and 1 In", "bonds_broken": "3 In–O", "bonds_made": "4 In–O"}, "atoms_within_3.5_Å_xyz": "O -0.33 1.01 1.96; In 1.96 -0.08 1.22; In -0.31 2.31 0.23; In -1.29 -0.88 2.13; O -2.23 -1.47 0.29; In 0.97 0.30 -2.54; O 0.46 2.13 -1.66; O 0.69 -1.51 2.23; O 2.60 0.26 -1.25; O -0.07 -1.48 -2.48; O 1.97 1.99 0.80; O -2.36 2.10 0.01; O -2.31 0.49 -2.32; In -3.33 0.19 -0.57; In -1.15 -2.96 -1.32", "formation_energy_eV": {"r²SCAN": 2.25, "HSE06": 2.42, "DD-PBE0": 3.14, "HISS": 3.55, "HSE06, relaxed": 2.48}, "of_which_the_images'_correction_in_r²SCAN_eV": 0.42, "a_lower_form_one_hop_away": {"hop": "the vacancy moves", "barrier_in_r²SCAN_eV": 0.56, "formation_energy_eV": {"r²SCAN": 2.02, "HSE06": 2.05, "DD-PBE0": 2.76, "HISS": 3.05, "HSE06, relaxed": 2.15}}, "formation_energy_at_the_chosen_site,_before_it_settles_eV": {"r²SCAN": 3.23, "HSE06": 3.49, "DD-PBE0": 4.21, "HISS": 4.72, "HSE06, relaxed": 3.59}}, {"charge": "+1", "starting_structures": "3, of which 1 gave electrons to the conduction band", "trapped_electrons": {"of_the_highest_filled_level": "In with 4 O has 24% (and gains 0.36 e), In with 5 O has 10% (and gains 0.20 e)", "closest_of_those_metals": "In–In at 3.89 Å, against 3.86 in the perfect film"}, "film's_change": {"furthest_move": "In by 0.27 Å"}, "trapped_electrons'_Kohn–Sham_level_eV": {"r²SCAN": -0.39, "HSE06": -0.77, "DD-PBE0": -1.47, "HISS": -1.2, "HSE06, relaxed": -0.91}, "formation_energy_eV": {"r²SCAN": 3.53, "HSE06": 3.63, "DD-PBE0": 4.02, "HISS": 4.49, "HSE06, relaxed": 3.68}, "of_which_the_images'_correction_in_r²SCAN_eV": 0.11}, {"charge": "0", "starting_structures": "28, of which 1 gave electrons to the conduction band", "trapped_electrons": {"of_the_highest_filled_level": "In with 4 O has 26% (and gains 0.70 e), In with 5 O has 12% (and gains 0.36 e)", "closest_of_those_metals": "In–In at 3.26 Å, against 3.86 in the perfect film"}, "film's_change": {"furthest_move": "In by 0.40 Å"}, "atoms_within_3.5_Å_xyz": "In 0.33 1.51 -0.58; In -0.23 -1.69 -0.92; In 1.90 -0.80 1.21; O 2.42 1.17 0.66; O 2.08 -1.96 -0.51; O 0.44 -0.74 2.79; O -0.11 -2.78 1.01; O 0.45 3.03 0.98; O -2.32 -1.93 -1.18; O -1.16 2.30 -2.02; O 0.51 -1.60 -2.91", "trapped_electrons'_Kohn–Sham_level_eV": {"r²SCAN": -0.53, "HSE06": -1.0, "DD-PBE0": -1.71, "HISS": -1.44, "HSE06, relaxed": -1.13}, "formation_energy_eV": {"r²SCAN": 3.4, "HSE06": 3.25, "DD-PBE0": 3.29, "HISS": 3.73, "HSE06, relaxed": 3.26}}], "level_(+2/0)_from_the_conduction_edge_eV": {"r²SCAN": 0.57, "HSE06": 0.42, "DD-PBE0": 0.08, "HISS": 0.09, "HSE06, relaxed": 0.39}, "that_level_with_the_lower_forms_one_hop_away_eV": {"r²SCAN": 0.69, "HSE06": 0.6, "DD-PBE0": 0.27, "HISS": 0.34, "HSE06, relaxed": 0.55}, "stable_charge_at_the_conduction_edge,_before_any_hop": {"r²SCAN": "+2", "HSE06": "+2", "DD-PBE0": "+2", "HISS": "+2", "HSE06, relaxed": "+2"}, "those_methods_agree_on_it": true, "levels_with_every_charge_at_the_chosen_site_eV": {"(+2/0)": {"r²SCAN": 0.09, "HSE06": -0.12, "DD-PBE0": -0.46, "HISS": -0.49, "HSE06, relaxed": -0.16}, "(+2/+1)": {"r²SCAN": 0.31, "HSE06": 0.14, "DD-PBE0": -0.19, "HISS": -0.23, "HSE06, relaxed": 0.09}, "(+1/0)": {"r²SCAN": -0.13, "HSE06": -0.38, "DD-PBE0": -0.72, "HISS": -0.76, "HSE06, relaxed": -0.42}}, "correlation_energy_U_there,_the_second_electron's_level_less_the_first's_eV": {"r²SCAN": -0.44, "HSE06": -0.52, "DD-PBE0": -0.53, "HISS": -0.53, "HSE06, relaxed": -0.52}, "notes": ["At charge +1, in r²SCAN, the highest filled level lies over the conduction edge or within 0.6 eV of it, so in a larger cell the band may take its electrons."], "note_on_the_runs": "A run of rough relaxations has up to four, with the time of all and the steps of the longest.", "run_times": ["rough r²SCAN relaxations of a search, in our DFT code, 22 runs (154 to 155 atoms): 80 to 1,048 s each on 4 vCPUs (AMD EPYC, Intel Xeon).", "relaxations with a learned potential, and not DFT, 2 runs (154 atoms): 6 to 10 s each on one shared H100.", "r²SCAN relaxation and single point, in our DFT code, 5 runs (154 to 155 atoms): 182 to 531 s each on 8 vCPUs (AMD EPYC, Intel Xeon).", "single points in HSE06, DD-PBE0, HISS, with the search for lower states, in our DFT code, 5 runs (154 to 155 atoms): 35 to 101 s each on one H100.", "HSE06 relaxation and single point, in our DFT code, 5 runs (154 to 155 atoms): 20 to 42 s each on one H100.", "the molecule O₂ in each method, in our DFT code (2 atoms): 46 s on one H200.", "r²SCAN force constants by finite differences, in our DFT code (155 atoms): 408 s on 8 vCPUs (Intel Xeon).", "single points in r²SCAN, HSE06, DD-PBE0, HISS, with the search for lower states, in our DFT code (155 atoms): 109 s on one H100.", "single points in HSE06, with the search for lower states, in our DFT code (155 atoms): 38 s on one H100."]}